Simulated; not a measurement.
{"formula": "Sr2Pd6CuGe", "space_group": "C2/m", "property": "Bader charges", "method": {"name": "r²SCAN, with Bader's analysis of the density", "program": "our DFT code", "known_error": "In our tests on over 100 crystals, our DFT code's and VASP's mean charges of an element differed by 0.01 e in the median, and by about 0.3 e at most, in perchlorates, where our DFT code's match a calculation with all the electrons."}, "notes": ["Sites are numbered by element in the order of the structure's list, and are given only where an element's atoms differ by 0.05 e or more.", "A Bader charge is not an oxidation state: in a salt it's usually smaller, and in an alloy it also counts how the atoms share the space.", "Our own script averages the atoms' charges, and gives any maximum of the density on a bond between two like atoms of a non-metal or metalloid to those atoms.", "Electrons between the atoms, as in an electride, count as an atom's unless the density has a maximum there."], "values": {"mean_charges_e": {"Sr": 1.43, "Pd": -0.52, "Cu": -0.05, "Ge": 0.32}, "charges_of_unlike_sites_e": {"Pd1": -0.43, "Pd2": -0.57}, "mean_basin_volumes_Å3": {"Sr": 19.0, "Pd": 22.1, "Cu": 15.9, "Ge": 16.4}}, "structure": {"cell": {"a": 11.968, "b": 5.526, "c": 8.262, "beta": 132.08}, "sites": [["Sr", "4i", 0.2604, 0, 0.7971], ["Pd", "4i", 0.2491, 0, 0.3937], ["Pd", "8j", 0.0057, 0.2462, 0.2638], ["Cu", "2a", 0, 0, 0], ["Ge", "2d", 0, 0.5, 0.5]], "relaxed_in": "r²SCAN", "starting_structure": "a calculated one from the Alexandria database"}, "ground_state": {"method": "r²SCAN", "program": "our DFT code", "energy_above_hull_meV_per_atom": 90, "magnetic_order": "none"}, "run_times": {"this_property": ["Our DFT code, r²SCAN single point with Bader charges (10 atoms, 486 k-points): 14 s on 16 vCPUs (AMD EPYC)."]}}